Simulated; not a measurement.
{"formula": "Mg4Ir2GeSi", "space_group": "P-6m2", "property": "plasma frequency and Fermi velocity", "method": {"name": "r²SCAN", "program": "The DFT code and BoltzTraP2 26.3.1", "known_error": "In our tests on 28 metals, its plasma frequencies missed the measured ones by 13% in the median and were mostly too high, most of all in the magnets Fe and FeSn, at 1.7 and 2.6 times the measured."}, "notes": ["BoltzTraP2 interpolated the bands from 768 irreducible k-points. The sums over the Fermi surface are at 300 K, without spin–orbit coupling. The plasma frequency is Drude's, unscreened. All electrons are taken to have one mean free path λ, which isn't calculated. Correlations that make electrons heavier are left out."], "values": {"plasma_frequency_eV": 5.12, "rms_fermi_velocity_1e5_m_per_s": 9.07, "resistivity_times_mean_free_path_1e-16_ohm_m2": 18.4, "lowest_plasma_frequency_eV": 0.98, "highest_plasma_frequency_eV": 6.23, "resistivity_times_mean_free_path_along_best_axis_1e-16_ohm_m2": 12.6, "resistivity_times_mean_free_path_along_worst_axis_1e-16_ohm_m2": 231}, "structure": {"cell": {"a": 4.219, "c": 8.79}, "sites": [["Mg", "2g", 0, 0, 0.3346], ["Mg", "2h", "1/3", "2/3", 0.1685], ["Ir", "1a", 0, 0, 0], ["Ir", "1d", "1/3", "2/3", 0.5], ["Ge", "1e", "2/3", "1/3", 0], ["Si", "1f", "2/3", "1/3", 0.5]], "relaxed_in": "r²SCAN", "starting_structure": "a calculated one from the Open Quantum Materials Database"}, "ground_state": {"method": "r²SCAN", "program": "dft", "energy_above_hull_meV_per_atom": 5, "magnetic_order": "none"}, "notes_on_the_results": {"notes": ["The plasma frequency is 6.23 eV in the ab plane and 0.98 along c, with a root mean square of 5.12. On their own k-mesh, these sums have 0.21 states per eV and atom at the Fermi level.", "The resistivity times λ is 12.6 × 10⁻¹⁶ Ω m² in the ab plane and 231 along c, with a harmonic mean of 18.4."]}, "run_times": {"this_property": ["r²SCAN single point with band energies, 2 runs (8 atoms, 500 k-points): 21 s (bands at 64 k-points) and 32 s (bands at 150 k-points) on 4 vCPUs (AMD EPYC).", "r²SCAN single point with band energies, 5 runs (8 atoms, 500 k-points): from 10 s (bands at 312 k-points) to 20 s (bands at 320 k-points) on 16 vCPUs (AMD EPYC), summing to 75 s.", "BoltzTraP2, band interpolation and Boltzmann transport, 4 runs (8 atoms, 4 bands): from 8 s (64 irreducible k-points) to 14 s (768 irreducible k-points) on 4 vCPUs (AMD EPYC), summing to 41 s.", "Together these used 26 vCPU-minutes."]}}